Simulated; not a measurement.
{"formula": "Y2Ir3Ge", "space_group": "P6_3/mmc", "property": "optical response and colour of a metal", "method": {"name": "r²SCAN", "program": "dft", "known_error": "In our tests on 21 metals, its reflectance near 633 nm missed the measured one by 4 percentage points in the median, but by 19 to 28 in copper, TiN and AuAl₂, and in an earlier test by 38 in VN."}, "notes": ["The spectrum is that of independent particles, without local fields or spin–orbit coupling. The free electrons' damping isn't calculated, but taken as 0.1 eV. The transitions between bands are smeared by 0.1 eV, and their lifetimes, which would smooth peaks and dips, are left out.", "A reflectance is a flat surface's at normal incidence, and the colour is that of its mirror reflection in daylight. They and ε are means over polarisations. The film is free-standing and has that mean ε, and the sunlight is AM1.5G. The sphere is far smaller than the wavelength, and a value for a range is a mean over photon energy. The dip is the lowest clear local minimum from 390 to 750 nm, and its place is only rough.", "The lowest plasmon is taken as the first energy at which ε₁ rises through zero with an ε₂ under 2, or under 5 if that zero is sharp. The strongest peak of energy loss can lie far higher. Over 8 eV ε₁ often grazes zero, so the plasmon can be many eV wide, and another zero could have counted. Its energy hasn't been tested against measurement."], "structure": {"cell": {"a": 5.525, "c": 8.073}, "sites": [["Y", "4f", "1/3", "2/3", 0.063], ["Ir", "6h", 0.8298, 0.6596, 0.25], ["Ge", "2a", 0, 0, 0]], "relaxed_in": "r²SCAN", "starting_structure": "a calculated one from the Alexandria database"}, "values": {"unscreened_plasma_energy_of_free_electrons_eV": 3.2, "least_unscreened_plasma_energy_over_polarisations_eV": 2.68, "polarisation_of_plasmon_and_onset": "along c", "lowest_plasmon_eV": 16.86, "interband_onset_eV": null, "reflectance_percent": {"450 nm": 55, "550 nm": 50, "633 nm": 48, "650 nm": 49}, "permittivity_at_633_nm": {"ε1": 3.5, "ε2": 17}, "dip_in_reflectance": {"wavelength_nm": 610, "reflectance_percent": 47}, "interband_ε2": {"0.5 eV": 68, "0.75 eV": 41, "1 eV": 37, "1.25 eV": 36, "1.5 eV": 23, "2 eV": 17, "3 eV": 17, "5 eV": 8.4}, "colour_CIELAB": {"L*": 76, "a*": -1, "b*": -5, "C*": 5}, "sunlight_absorbed_by_an_opaque_piece_percent": 43, "daylight_through_a_10_nm_film_percent": 22, "width_of_hyperbolic_range_eV": 0.0, "absorption_of_a_small_sphere_in_water_um2_per_um3": {"400 to 700 nm": 12, "700 to 1350 nm": 5.2}, "mean_interband_ε2_from_800_to_2500_nm": 39}, "ground_state": {"method": "r²SCAN", "program": "dft", "energy_above_hull_meV_per_atom": 56, "magnetic_order": "none"}, "notes_on_the_results": {"notes": ["The free electrons' plasma energy is 3.20 eV (2.7 across c and 4.1 along c). The plasmon is given for light polarised along c, where the crystal conducts best. That polarisation's ε₁ first rises through zero at 1.12 eV, but with an ε₂ of 35 that is too damped to count as a plasmon. The lowest zero that is sharp, or has little loss, is the plasmon at 16.86 eV.", "Up to 8 eV, the mean ε₂ of the transitions between bands has a local peak of 24 at 2.4 eV. For light polarised along c, the ε₂ of the transitions between bands is already over 1 at 0.3 eV, the lowest energy that is looked at, so no onset is given. A clear window, in which it stays under 1 just above the plasmon, is looked for only where the plasmon lies under 5 eV.", "At 633 nm, depending on the polarisation, it reflects 46% across c and 53% along c, a contrast of 8 points by the unrounded values.", "The absorption of a small sphere of it in water has no strong, clear peak between 0.5 and 5 eV, but rises to 54 μm² per μm³ by 5 eV. The sphere's plasmon needs ε₁ near −3.5 and a small ε₂.", "From 5.22 eV to 7.41 eV, ε₁ is negative for one polarisation and positive for another, and that is the widest of several such stretches. But to count as hyperbolic it has to be larger in size than ε₂ in both, and no such range is 0.05 eV wide. Within that stretch it comes nearest at 7.00 eV, where ε is 2.1 + 6.6i across c and −2.3 + 5.6i along c."]}, "run_times": {"this_property": ["r²SCAN single point with independent-particle optics (12 atoms, 384 k-points, 201 bands, k·p interpolation between the k-points): 2.0 min on 4 vCPUs (AMD EPYC)."]}}